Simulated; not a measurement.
{"formula": "LiGaO2", "space_group": "Pna2_1", "property": "the elastic constants, and the bulk, shear and Young's moduli", "method": {"name": "small strains, starting from the crystal as relaxed in rVV10", "program": "VASP 6.6.1", "run_in": "rVV10", "as_run": ["VASP strained the relaxed crystal, in rVV10."], "in_general": "The cell is strained slightly along each independent direction, its atoms are relaxed, and the elastic constants are read from the stresses, in the ground state's own method and magnetic order. The moduli are Hill's means for a dense polycrystal at 0 K. They say how a perfect crystal gives at first, and nothing of when it yields or breaks. Our DFT code, VASP or ABINIT gives the forces and stresses, and our own scripts fit the constants to them. Outside our DFT code they also relax the atoms, and they correct VASP's stress for its cutoff."}, "notes": ["VASP strained the relaxed crystal, in rVV10."], "structure": {"cell": {"a": 5.462, "b": 6.405, "c": 5.081}, "sites": [["Li", "4a", 0.082, 0.1245, 0], ["Ga", "4a", 0.0842, 0.6259, -0.0034], ["O", "4a", 0.0723, 0.6158, 0.6247], ["O", "4a", 0.0884, 0.1345, 0.6095]], "relaxed_in": "rVV10", "starting_structure": "a measured one from the Crystallography Open Database"}, "values": {"bulk_modulus_in_GPa": 90, "shear_modulus_in_GPa": 47, "Young's_modulus_in_GPa": 119}, "notes_on_the_results": {"notes": ["Elastic constants in GPa (atoms relaxed under strains of about 1%, x along a and y in the plane of a and b): C₁₁ = 169, C₁₂ = 68.8, C₁₃ = 52.6, C₂₂ = 141, C₂₃ = 52.1, C₃₃ = 158, C₄₄ = 47.3, C₅₅ = 40.3, C₆₆ = 49.1.", "A polycrystal, by Hill's mean: bulk modulus 90.2 GPa, shear modulus 46.6 GPa, Young's modulus 119 GPa, Poisson's ratio 0.28."]}, "run_times": {"this_calculation": ["The learned potential PET-OMat, finite-difference Hessian to precondition DFT's relaxation, 7 runs (16 atoms): 10 to 13 s each on 4 vCPUs (AMD EPYC), summing to 86 s.", "VASP, rVV10 relaxation in a fixed cell for the elastic constants, 7 runs (16 atoms, 120 k-points): from 73 s (2 steps) to 4.3 min (3 steps) on 32 vCPUs, summing to 19 min.", "Together these used 10 vCPU-hours."]}}